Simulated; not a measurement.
{"formula": "Ca2Cu4SnGe3", "space_group": "P-4m2", "property": "orbital make-up of the electronic states", "method": {"name": "r²SCAN, with Löwdin's projections of the states", "program": "our DFT code", "known_error": "In our tests on 61 crystals, our DFT code and VASP agreed within 0.05 eV on a centre and 1 point on a share nine times in ten, but another choice of orbitals often changes a share by 10 to 60% of itself, and typically moves a centre by 0.1 eV, or by 0.3 for an early metal's d and 0.7 for a metal's p."}, "notes": ["Our DFT code projects the states on free atoms' orbitals, made orthogonal by Löwdin's method, and our own script averages over energy, so counts and shares are approximate.", "A shell's centre is the mean energy of the middle 80% of its filled states, over all its element's atoms, and its marks are the means around their 10% and 90% points. Its count includes its share of the bonds, so a formally empty shell has one too.", "Energies are from the Fermi level, and states are counted down to −12 eV, or −17 for Sn 5s, Sn 5p, Ge 4s and Ge 4p. A shell may have gaps between its marks, so its centre is a mean and needn't be a level. Weight in a distant band can pull a mark far out, and the centre too.", "Densities of states are of both spins, and are converged to about 5%, except beside narrow peaks and in dips. Those at the Fermi level are averaged over about 0.1 eV, so beside a steep edge they take in its tail.", "The rest of the states lies in shells that aren't named, such as most elements' outer s, or in no orbital, as between the atoms. Most metals' empty p shells aren't projected on, so their neighbours' counts and shares take in part of that weight.", "The empty d shell of Ca is projected on for the shares, and not for the counts.", "The d shell of Ca is wide enough to take in part of the neighbours' states, so its weight at the Fermi level can be too high.", "These states are calculated without spin–orbit coupling, which would split Sn 5p."], "values": {"filled_shells": {"Cu 3d": {"electrons_per_atom": 9.7, "centre_eV": -3.38, "lower_mark_eV": -4.2, "upper_mark_eV": -2.4}, "Sn 5s": {"electrons_per_atom": 1.5, "centre_eV": -7.59, "lower_mark_eV": -11.0, "upper_mark_eV": -2.0}, "Sn 5p": {"electrons_per_atom": 3.1, "centre_eV": -3.48, "lower_mark_eV": -8.3, "upper_mark_eV": -0.7}, "Ge 4s": {"electrons_per_atom": 1.6, "centre_eV": -8.63, "lower_mark_eV": -10.5, "upper_mark_eV": -2.9}, "Ge 4p": {"electrons_per_atom": 3.5, "centre_eV": -2.92, "lower_mark_eV": -5.7, "upper_mark_eV": -0.5}}, "states_at_the_fermi_level_per_eV_per_atom": 0.35, "mean_states_per_eV_per_atom_in_ranges_from_the_fermi_level": {"−1.5 to 0 eV": 0.45, "−0.3 to 0 eV": 0.4, "0 to 0.3 eV": 0.33, "0 to 1.5 eV": 0.26}, "shares_at_the_fermi_level_percent": {"Ge 4p": 43, "Cu 3d": 16, "Ca 3d": 15, "Sn 5p": 9, "Ge 4s": 4, "Sn 5s": 2, "the rest": 10}, "states_at_the_fermi_level_per_eV_per_atom_of_its_element": {"Ca 3d": 0.27, "Cu 3d": 0.14, "Sn 5s": 0.081, "Sn 5p": 0.33, "Ge 4s": 0.049, "Ge 4p": 0.5}}, "structure": {"cell": {"a": 4.176, "c": 10.411}, "sites": [["Ca", "2g", 0, 0.5, 0.2331], ["Cu", "1a", 0, 0, 0], ["Cu", "1b", 0.5, 0.5, 0], ["Cu", "2g", 0, 0.5, 0.647], ["Sn", "1c", 0.5, 0.5, 0.5], ["Ge", "1d", 0, 0, 0.5], ["Ge", "2g", 0, 0.5, 0.8754]], "relaxed_in": "r²SCAN", "starting_structure": "a calculated one from the Alexandria database"}, "ground_state": {"method": "r²SCAN", "program": "our DFT code", "energy_above_hull_meV_per_atom": 47, "magnetic_order": "none"}, "notes_on_the_results": {"notes": ["Within 1.5 eV of the Fermi level the density of states, per eV and atom and averaged over about 0.1 eV, is highest (0.49) at −1.20 eV. Within 1.5 eV of the Fermi level it is lowest (0.12) at +1.30 eV."]}, "run_times": {"this_property": ["Our DFT code, r²SCAN single point with density of states, 2 runs (10 atoms, 324 k-points, 1,792-point k-mesh for the density of states): 36 to 46 s each on 16 vCPUs (AMD EPYC).", "Of these, the runs added for the analysis of the shells (methods run: r²SCAN) used 12 vCPU-minutes.", "Of these, the runs added for the analysis of the Fermi level (methods run: r²SCAN) used 9.6 vCPU-minutes.", "A calculation may also rest on runs that weren't added for it."]}}